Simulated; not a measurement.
{"formula": "Cu2Au3Al2", "space_group": "C2/m", "property": "Mössbauer parameters", "of": {"nucleus": "197Au"}, "method": {"name": "r²SCAN", "program": "dft", "known_error": "Those of linear gold(I) were 11 to 38% too small, and those of square-planar gold(III) up to 1.9 mm/s off, most of all where the measured one is near zero."}, "notes": ["Spin–orbit coupling is left out, which can move the gradients at and beside Au. In our tests it moved some heavy elements' by next to nothing, and Bi's in Bi₂Se₃ by over half."], "caution": "The crystal's structure or ground state is in some doubt; see the notes after the results.", "values": {"sites": {"Au1": {"isomer_shift_mm_per_s": null, "quadrupole_splitting_mm_per_s": -1.14, "Vzz_1e21_V_per_m2": -9.94, "asymmetry": 0.71, "Vzz_axis": "towards a neighbouring Cu"}, "Au2": {"isomer_shift_mm_per_s": null, "quadrupole_splitting_mm_per_s": 0.85, "Vzz_1e21_V_per_m2": 7.74, "asymmetry": 0.45, "Vzz_axis": "at 61° to its shortest bond (to Al)"}}}, "structure": {"cell": {"a": 11.289, "b": 2.961, "c": 6.608, "beta": 105.72}, "sites": [["Cu", "4i", 0.119, 0, 0.4241], ["Au", "2a", 0, 0, 0], ["Au", "4i", 0.2694, 0, 0.8106], ["Al", "4i", 0.4279, 0, 0.2858]], "relaxed_in": "r²SCAN", "starting_structure": "a calculated one from the Alexandria database"}, "ground_state": {"method": "r²SCAN", "program": "dft", "energy_above_hull_meV_per_atom": 81, "magnetic_order": "none"}, "notes_on_the_results": {"notes": ["The parameters are for atoms at rest. Velocities are for the γ ray of 77.3 keV. The splitting has the sign of eQVzz, for the ground level's tabulated quadrupole moment Q of +547 mb (Stone, IAEA, INDC(NDS)-0833, 2021). A site's number counts its element's sites in the structure's order.", "At Au1 the isomer shift comes out as +1.85 mm/s.", "At Au2 the isomer shift comes out as +1.77 mm/s.", "By Löwdin's projections in the DFT code, Au1's d orbitals hold 9.66 electrons, and dxy + dx²−y² − (dxz + dyz)/2 − dz² is +0.02, with z along the axis of Vzz; Au2's d orbitals hold 9.70 electrons, and dxy + dx²−y² − (dxz + dyz)/2 − dz² is −0.03, with z along the axis of Vzz. These counts move charge from anions to cations, so they compare only between sites with like neighbours, and to about 0.03 electron. A positive imbalance makes Vzz more positive, but uneven p orbitals, which aren't counted, often outweigh it.", "The isomer shift is against a source in Pt, from the density at the nucleus by a straight line that is fitted to the measured shifts of 12 sites. It misses those by nearly a fifth of their range, so the shift isn't given as a value.", "The remaining notes are on the crystal's structure and ground state.", "Started from a learned potential's guess instead, DFT relaxes the crystal into another form, with space group C2/m and 14.90 Å³ per atom, which is 41 meV per atom lower, and which the energy above the hull doesn't count."]}, "run_times": {"this_property": ["r²SCAN single point with electric field gradients (7 atoms, 3,960 k-points): 40 s on 16 vCPUs (Intel Xeon).", "r²SCAN single point with electric field gradients on a coarser k-mesh as a check (7 atoms, 1,800 k-points): 62 s on 4 vCPUs (Intel Xeon).", "r²SCAN single point (7 atoms, 960 k-points): 16 s on 16 vCPUs (AMD EPYC).", "Together these used 19 vCPU-minutes."]}}